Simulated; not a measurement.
{"formula": "Ge4SeS3", "space_group": "P-1", "property": "point defect", "of": {"defect": "Ge vacancy", "site": ["Ge", "2i", 0.2426, 0.8628, 0.3712]}, "method": {"name": "r²SCAN+rVV10 supercell at one k-point, searched from several starting structures in PBEsol, corrected for its size, and set against HSE06's band edges, with the energies of the states that are stable or nearly so from a larger supercell of 144 atoms", "program": "VASP 6.6.1, with our DFT code for the band edges and the permittivity, and pydefect 0.10.1 for the correction", "known_error": "This sort of defect wasn't checked systematically, but donors' levels deeper than 0.1 eV were 0.4 eV from measured ones on average, and anion vacancies' 0.6 eV; formation energies were 0.5 eV off for Schottky and Frenkel pairs, nearly all in halides, and a like calculation of neutral oxygen vacancies was 0.8 eV off; those tests had no larger supercell."}, "notes": ["At a charge of 0 or above, the vacancy's holes can bond the anions around it in many ways. So further starting structures brought those anions together, or moved one towards the empty site. The most promising new structures, if any, were also relaxed in r²SCAN+rVV10, and count where it finds them clearly lower. A still lower one isn't ruled out.", "Only the nearest neighbours are listed, so longer bonds may be left out. An element's sites are numbered in the order in which the structure lists them.", "The remaining notes are on the crystal's structure and ground state.", "The gap in r²SCAN+rVV10 is typically 20 to 30% too narrow, by our tests."], "values": {"host_band_gap_eV": 1.63, "stable_charges": [0, -1, -2], "transition_levels": [{"charges": "0/-1", "above_valence_band_eV": 0.09, "below_conduction_band_eV": 1.54}, {"charges": "-1/-2", "above_valence_band_eV": 0.17, "below_conduction_band_eV": 1.46, "kind": "shallow acceptor"}], "formation_energy_with_fermi_level_at_valence_band_top_eV": {"+2": 1.74, "+1": 2.32, "0": 1.63, "-1": 1.72, "-2": 1.89}, "formation_energy_with_fermi_level_in_mid_gap_eV": 0.26, "growth_for_these_energies": {"favours_the_defect": "most", "chemical_potentials_from_elements_at_0_K_eV": {"Ge": 0.0}, "in_equilibrium_with": ["the phases into which the crystal would decompose, in its place", "elemental Ge"]}}, "structure": {"cell": {"a": 5.772, "b": 5.772, "c": 11.264, "alpha": 101.97, "beta": 101.65, "gamma": 101.43}, "sites": [["Ge", "2i", 0.114, 0.2517, 0.117], ["Ge", "2i", 0.2436, 0.624, 0.6295], ["Ge", "2i", 0.2426, 0.8628, 0.3712], ["Ge", "2i", 0.3783, 0.2492, 0.8776], ["Se", "2i", 0.2989, 0.2984, 0.3498], ["S", "2i", 0.194, 0.2135, 0.6569], ["S", "2i", 0.2077, 0.6945, 0.1495], ["S", "2i", 0.2967, 0.8087, 0.8512]], "relaxed_in": "r²SCAN+rVV10", "starting_structure": "an ordered model of a disordered alloy, made by putting other elements into a structure from the Materials Project or the Crystallography Open Database and relaxing it with the learned potential PET-OMat"}, "ground_state": {"method": "r²SCAN+rVV10", "program": "our DFT code", "energy_above_hull_meV_per_atom": 27, "magnetic_order": "none"}, "notes_on_the_results": {"notes": ["Charges from +2 to −2 were calculated, in a supercell of 64 atoms whose images lie 11.5 Å apart. There, at one mean-value k-point, away from Γ, VASP relaxed 81 defect structures with PBEsol, and then, with r²SCAN+rVV10, the best at each charge that the defect held. A relaxation stops, often at its first step in the second functional, once it is predicted to gain under 4 meV more in the first or 8 meV in the second, and that gain is counted. One that runs out of steps may have up to 50 meV left. The size correction (after Kumagai and Oba) uses a static permittivity of 17 to 21 by axis. Each of three sites of Ge had its own search through the charges. The numbers here are for the site Ge3, on which the defect costs least in r²SCAN+rVV10, to within 0.1 eV, in mid-gap. Of the four sites that Ge has, only three were calculated.", "Aligned by the mean electrostatic potential, HSE06's valence-band top lies 0.18 eV below r²SCAN+rVV10's, and its conduction-band bottom 0.22 eV above r²SCAN+rVV10's, whose gap is 1.24 eV with the supercell's settings. Unless it is said below, a deep level stays put while those edges move, so its depth changes by that edge's shift.", "With r²SCAN+rVV10, VASP also relaxed the states that are stable or nearly so in a larger supercell, of 144 atoms whose images lie 15.3 Å apart, and corrected them likewise. That changed their energies by −0.06 eV at +2, −0.03 eV at 0 and −0.09 eV at −2. The results include those changes, while the structures and any other state's energy are the first cell's. Counting from the valence-band top, the first cell alone gave (0/−1) at 0.14 eV; (−1/−2) shallow, about 0.17 eV from the valence-band top by a hydrogen-like model.", "The level (−1/−2) is shallow: no deeper state of its hole was found by a search that began in PBEsol, and a hydrogen-like model with a calculated band mass of 1.1 free-electron masses binds it by roughly 0.17 eV. No positive state was found to be stable in the gap (though the crossing (+2/0) lies only 0.05 eV inside the valence band).", "At a charge of −2, its 2 nearest S (at first 2.42 Å away) move about 0.15 Å outwards, and its nearest Se (at first 2.54 Å away) moves about 0.05 Å inwards. At a charge of 0, its 2 nearest S (at first 2.42 Å away) move by up to 0.2 Å outwards and 0.3 Å inwards, and its nearest Se (at first 2.54 Å away) moves about 0.65 Å inwards, and one S and one Se have formed a bond of 2.39 Å.", "At a charge of +2 it or the atoms near it can rearrange, but the best such structure that was found misses being stable by 0.11 eV where it comes nearest: one Se atom nearby moves 2.2 Å, into the empty site, and then has 2 S at 2.21 to 2.27 Å.", "These energies put the crystal 27 meV per atom above its competing phases of other formulas, which is within the functional's error, so it is taken as level with them, which narrows the chemical potentials' range or fixes them.", "The levels on the other sites are only for information, and are from r²SCAN+rVV10's energies in the first supercell, counted from HSE06's valence-band top. On Ge1 it costs 0.01 eV more in mid-gap, and has (0/−1) at 0.06 eV; (−1/−2) at 0.18 eV. On Ge4 it costs 0.02 eV more in mid-gap, and has (0/−1) at 0.04 eV; (−1/−2) at 0.17 eV.", "With the Fermi level less than 0.69 eV below the conduction-band bottom its energy is below zero, so it would form until it had pushed the Fermi level back."]}, "run_times": {"this_property": ["Our DFT code, r²SCAN single point, 2 runs (16 atoms): 17 s (32 k-points) and 72 s (120 k-points) on 4 vCPUs (Intel Xeon).", "Our DFT code, r²SCAN single point with band energies (16 atoms, 32 k-points, bands at 139 k-points): 3 s on one H100 GPU.", "Our DFT code, r²SCAN single point with band energies, 3 runs (16 atoms): from 23 s (32 k-points, bands at 15 k-points) to 30 s (64 k-points, bands at 4 k-points) on 4 vCPUs (Intel Xeon), summing to 81 s.", "Our DFT code, HSE06 single point with band energies (16 atoms, 60 k-points, bands at 6 k-points): 4.5 min on 32 vCPUs (AMD EPYC).", "Our DFT code, r²SCAN DFPT Γ-point phonons, permittivity and Born charges with their ground state (16 atoms, 84 k-points, further k-points of its own for the field's response): 2.9 min on 16 vCPUs (AMD EPYC).", "pydefect, finite-size charge corrections, 68 runs: 2 to 3 s each on 4 vCPUs, summing to 2.6 min.", "Its runs, timed or not, include those on the perfect crystal, and any on an element, but not those behind its hull of competing phases."]}}